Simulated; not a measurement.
{"formula": "YAg3Al2", "space_group": "Cmmm", "property": "electric field gradients and quadrupole couplings", "method": {"name": "r²SCAN", "program": "dft", "known_error": "In our tests on 74 crystals, 83 quadrupole couplings of various elements lay typically 10% from the measured ones, and within 25% four times in five, though small ones can be far off."}, "notes": ["The gradients are for atoms at rest. Vzz is the tensor's principal value of largest size. A coupling is the size of eQVzz/h, for the isotope's tabulated quadrupole moment Q (Stone, IAEA, INDC(NDS)-0833, 2021). A site's number counts its element's sites in the structure's order."], "caution": "Some of these results are doubtful; see the notes after them.", "values": {"sites": {"Y": {"Vzz_1e21_V_per_m2": 4.75, "asymmetry": 0.24}, "Ag1": {"Vzz_1e21_V_per_m2": -4.8, "asymmetry": 0.8}, "Ag2": {"Vzz_1e21_V_per_m2": -4.19, "asymmetry": 0.15}, "Al": {"Vzz_1e21_V_per_m2": -0.45, "asymmetry": 0.81, "Vzz_axis": "along c", "isotope": "27Al", "quadrupole_coupling_size_MHz": 1.61, "highest_NQR_line_MHz": 0.438}}}, "structure": {"cell": {"a": 5.367, "b": 9.5, "c": 4.464}, "sites": [["Y", "2a", 0, 0, 0], ["Ag", "2c", 0.5, 0, 0.5], ["Ag", "4i", 0, 0.3235, 0], ["Al", "4f", 0.25, 0.25, 0.5]], "relaxed_in": "r²SCAN", "starting_structure": "a guess, made by putting other elements into another crystal's structure, and relaxing or resizing it with learned potentials"}, "ground_state": {"method": "r²SCAN", "program": "dft", "energy_above_hull_meV_per_atom": 16, "magnetic_order": "none"}, "notes_on_the_results": {"notes": ["At Al, a coarser mesh of k-points changes the gradient by 6%.", "By Löwdin's projections, Al's p orbital along the axis of Vzz holds 0.98 electrons, and the two across it 0.89 each on average. These counts move charge from anions to cations, so they compare only between sites with like neighbours, and to about 0.03 electron. In our tests an imbalance of under 0.2 electron followed the gradient poorly.", "At Y, Ag1 and Ag2, a coarser mesh of k-points may change the gradient by up to a quarter, or by 0.04 × 10²¹ V/m² where it is small.", "Where the asymmetry is near 1, Vzz's sign and axis say little."]}, "run_times": {"this_property": ["r²SCAN single point with electric field gradients, 2 runs (6 atoms): 9 s (1,728 k-points) and 15 s (3,510 k-points) on 16 vCPUs (AMD EPYC).", "r²SCAN single point (6 atoms, 768 k-points): 18 s on 4 vCPUs (AMD EPYC).", "Together these used 7.6 vCPU-minutes."]}}